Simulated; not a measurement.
{"formula": "Au2InBi", "space_group": "R-3m", "property": "electric field gradients and quadrupole couplings", "method": {"name": "r²SCAN", "program": "dft", "known_error": "In our tests on 74 crystals, 83 quadrupole couplings of various elements lay typically 10% from the measured ones, and within 25% four times in five, though small ones can be far off."}, "notes": ["Spin–orbit coupling is left out, which can move the gradients at and beside Au, In and Bi. In our tests it moved some heavy elements' by next to nothing, and Bi's in Bi₂Se₃ by over half."], "caution": "Some of these results are doubtful; see the notes after them.", "structure": {"cell": {"a": 4.203, "c": 18.818}, "sites": [["Au", "6c", 0, 0, 0.2566], ["In", "3a", 0, 0, 0], ["Bi", "3b", 0, 0, 0.5]], "relaxed_in": "r²SCAN", "starting_structure": "a calculated one from the Alexandria database"}, "values": {"sites": null}, "ground_state": {"method": "r²SCAN", "program": "dft", "energy_above_hull_meV_per_atom": 70, "magnetic_order": "none"}, "notes_on_the_results": {"notes": ["The gradients are for atoms at rest. Vzz is the tensor's principal value of largest size, in 10²¹ V/m², and η its asymmetry. C_Q is the size of eQVzz/h, for ²⁰⁹Bi, which has spin 9/2 and Q = −422 mb (arXiv:2503.19488). None is given as a value, since a gradient at Bi didn't settle.", "The gradient at Bi didn't settle, since its Vzz of about +0.17 changes by 0.19 on a coarser mesh of k-points.", "Vzz at other sites: Au +2.57, In +7.06.", "At another element's site that isn't called unsure, a coarser mesh of k-points may change the gradient by up to a quarter, or by 0.04 × 10²¹ V/m² where it is small.", "The remaining notes are on the crystal's structure and ground state.", "The crystal lies 70 meV per atom above another structure of this formula, one built by analogy with a form of Au₂SnBi, in space group Pmmn."]}, "run_times": {"this_property": ["r²SCAN single point with electric field gradients, 2 runs (4 atoms, 800 eV cutoff): 19 s (5,324 k-points) and 58 s (10,976 k-points) on 16 vCPUs (Intel Xeon)."]}}